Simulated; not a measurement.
{"formula": "MnCrNbTe4", "space_group": "Cm", "property": "magnetic moments under pressure", "method": {"name": "r²SCAN, from cells of slightly less and more volume with the shape and atoms relaxed, at 0 K", "program": "dft", "known_error": "In our tests of r²SCAN on three strongly magnetic metals, the net moment's fall with pressure was within 12% of the measured one in two of them, but three times too small in YFe₂, and in 29 crystals whose d ln m/d ln V was 1 or more, another meta-GGA found no magnetic order in half, and typically differed by a factor of two in the rest."}, "notes": ["The values leave out spin–orbit coupling.", "The remaining notes are on the crystal's structure and ground state.", "r²SCAN can give a metal moments that are too large, or that the real one lacks, and can choose the wrong order."], "structure": {"cell": {"a": 14.67, "b": 3.956, "c": 6.97, "beta": 118.26}, "sites": [["Mn", "2a", 0, 0, 0], ["Cr", "2a", 0.2628, 0, 0.3004], ["Nb", "2a", 0.7599, 0, 0.7363], ["Te", "2a", 0.1245, 0, 0.4608], ["Te", "2a", 0.3715, 0, 0.0582], ["Te", "2a", 0.6452, 0, -0.0043], ["Te", "2a", 0.8932, 0, 0.55]], "relaxed_in": "r²SCAN", "starting_structure": "a calculated one from the Open Quantum Materials Database"}, "values": {"log_moment_slope_with_log_volume": 0.66, "hydrostatic_bulk_modulus_GPa": 44.2}, "ground_state": {"method": "r²SCAN", "program": "dft", "energy_above_hull_meV_per_atom": 92, "magnetic_order": "antiferromagnetic"}, "notes_on_the_results": {"notes": ["With 2% less and more volume (steps of 0.02 in ln V), and the shape and atoms relaxed, in the same magnetic order, the pressure changes by +0.92 and −0.85 GPa, which is a bulk modulus of 44.2 GPa. Each 1% of volume changes a by 0.34%, b by 0.36% and c by 0.33%, and the angles too.", "The integral of the spin density's size, which is 1.41 μB per atom, changes by −1.38% when squeezed and by +1.27% when stretched, so d ln m/d ln V is 0.66."]}, "run_times": {"this_property": ["r²SCAN relaxation in a fixed cell, 9 runs (14 atoms, 300 k-points, spin-polarised): from 72 s to 3.3 min (both of those: 4 steps) on 16 vCPUs, summing to 15 min."]}}